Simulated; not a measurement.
{"formula": "Au2GaBr6", "space_group": "C2/c", "property": "relaxed structure and formation energy", "method": {"name": "r²SCAN+rVV10", "program": "our DFT code", "known_error": "On layered crystals in our tests, it missed measured formation enthalpies by 0.08 eV per atom and volumes by 1.9% on average. Its competing phases and elements may have used any of our builds. Put on one zero, their energies agreed within 0.13 meV per atom in nine of ten, but about one magnetic run in fifty ended in another state."}, "notes": ["A learned potential took the relaxation's first steps, and DFT finished it. No distortion of lower symmetry was looked for, except any that an order of spins or orbitals brings, so the crystal may be unstable against one.", "The values with spin–orbit coupling rest on a further run, with no atom moved. All the others leave it out. In our tests on six compounds, our DFT code and VASP differed by 0.01 eV per atom on average in the coupling's effect on the formation energy.", "The hull is built from a list of measured and predicted phases of these elements, in the same method. Most of those were relaxed by a learned potential and then loosely by DFT, which in a few left the potential's cell as it was.", "In our tests the cohesive energies of 22 transition metals missed by 0.4 eV per atom on average, and a compound carries its elements' errors in proportion.", "The states at the Fermi level are averaged over about 0.1 eV.", "A label such as Br1 counts that element's sites, in the structure's order.", "The formation energy is relative to fcc Au, α-Ga and solid Br₂.", "Our list of phases has no other structure of this formula, so none was compared."], "caution": "Some of these results are doubtful; see the notes after them.", "values": {"formation_energy_eV_per_atom": -0.389, "energy_above_hull_meV_per_atom": 93, "cohesive_energy_eV_per_atom": 2.56, "band_gap_eV": 0.0, "states_at_fermi_level_per_eV_per_atom": 0.21, "unenhanced_sommerfeld_coefficient_mJ_per_K2_per_mol_of_atoms": 0.51, "density_g_per_cm3": 4.86, "volume_Å3_per_atom": 35.8, "magnetic_order": "none", "list_of_orders": [{"order": "parallel spins", "energy_meV_per_magnetic_atom": -2.4}, {"order": "no moments", "energy_meV_per_magnetic_atom": 0}], "formation_energy_with_spin_orbit_eV_per_atom": -0.375, "band_gap_with_spin_orbit_eV": 0.0, "states_at_fermi_level_with_spin_orbit_per_eV_per_atom": 0.22, "dimensions_of_bonding": 2, "is_polar": false, "nearest_neighbours_Å": {"Ga–Br": 2.29, "Au–Br": 2.47}, "neighbours": {"Au": "5 Br (4 at 2.47 to 2.82 and 1 at 3.22 Å)", "Ga": "4 Br (2 at 2.29 and 2 at 2.42 Å) [GaBr₄ tetrahedron, angles 96 to 117°]", "Br1": "1 Ga at 2.42 Å and 1 Au at 2.49 Å (Ga–Br–Au 116°)", "Br2": "3 Au (1 at 2.47, 1 at 2.78 and 1 at 2.82 Å)", "Br3": "1 Ga at 2.29 Å and 1 Au at 3.22 Å (Ga–Br–Au 120°)"}, "shortest_distances_of_other_pairs_Å": {"Au–Au": 3.76}, "lowest_mixture_of_other_formulas": [{"formula": "AuBr3", "space_group": "P2_1/c", "share_of_atoms": 0.444, "formation_energy_eV_per_atom": -0.172, "structure_is_from": "the Materials Project"}, {"formula": "GaBr3", "space_group": "P2_1/c", "share_of_atoms": 0.444, "formation_energy_eV_per_atom": -0.912, "structure_is_from": "the Materials Project"}, {"formula": "Au", "share_of_atoms": 0.111}], "energy_above_that_mixture_meV_per_atom": 93}, "structure": {"cell": {"a": 14.722, "b": 11.54, "c": 10.008, "beta": 130.72}, "sites": [["Au", "8f", 0.1187, 0.2552, 0.4975], ["Ga", "4e", 0, 0.8727, 0.25], ["Br", "8f", 0.1211, 0.2684, 0.7481], ["Br", "8f", 0.1297, 0.2694, 0.262], ["Br", "8f", 0.1313, 0.0233, 1.0045]], "relaxed_in": "r²SCAN+rVV10", "before_relaxation": {"source": "a calculated one from the Alexandria database", "space_group": "C2/c", "cell": {"a": 14.854, "b": 12.947, "c": 10.469, "beta": 130.52}, "sites": [["Au", "8f", 0.1144, 0.2424, 0.4957], ["Ga", "4e", 0, 0.8748, 0.25], ["Br", "8f", 0.1153, 0.2551, 0.7356], ["Br", "8f", 0.1321, 0.2512, 0.2748], ["Br", "8f", 0.134, 0.0344, 0.996]]}}, "notes_on_the_results": {"notes": ["Through its 5 Br, Au shares edges with 2 Au, and corners with 2 Au (Au–Br–Au 170°) and 2 Ga. Through its 4 Br, Ga shares corners with 4 Au.", "The strongest bonds, judged by their lengths, form layers, and the shortest contact between those is Au–Br at 3.22 Å.", "This is the lowest state found from seven collinear starts. The list's distances and energies, per Au, are from rougher runs with fewer k-points, on the structure relaxed from parallel spins. With the two compared states relaxed and with the full k-points, the lowest of them loses its moments.", "Its electrons could fill whole bands, but these overlap the next by at least 0.83 eV.", "In our runs, under 1% of the halogen-rich crystals that began from a measured structure were metals without moments. So the real crystal may distort, split its valences or take moments, and have a gap, though HSE06 seldom opened one in such a metal's own structure."]}, "run_times": {"relaxation_and_ground_state": ["The learned potential PET-MAD, first guess at the structure, which DFT may not use (18 atoms): 14 s on 4 vCPUs (AMD EPYC).", "Our DFT code, r²SCAN+rVV10 single point, 15 runs: from 6 s (18 atoms, 32 k-points, light settings) to 33 s (36 atoms, 16 k-points, spin-polarised, light settings) on 16 vCPUs (Intel Xeon), summing to 4.9 min.", "Our DFT code, r²SCAN+rVV10 single point (18 atoms, 3×3×3 k-mesh, light settings): 17 s on 4 vCPUs (Intel Xeon).", "Our DFT code, r²SCAN+rVV10 relaxation, 7 runs (18 atoms): from 40 s (4×4×4 k-mesh, 9 steps) to 3.2 min (144 k-points, spin-polarised, 7 steps) on 16 vCPUs (Intel Xeon), summing to 11 min.", "Our DFT code, r²SCAN+rVV10 single point with band energies (18 atoms, 72 k-points, bands at 134 k-points): 52 s on 16 vCPUs (Intel Xeon).", "Our DFT code, r²SCAN+rVV10 single point with density of states (18 atoms, 3×3×3 k-mesh, 6×6×6 k-mesh for the density of states): 20 s on 16 vCPUs (Intel Xeon).", "Our DFT code, r²SCAN+rVV10+SOC single point with density of states (18 atoms, 3×3×3 k-mesh, 6×6×6 k-mesh for the density of states): 73 s on 16 vCPUs (Intel Xeon).", "Together these used 5.0 vCPU-hours."]}}